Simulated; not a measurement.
{"property": "capture of carriers at a defect's level", "host": "wurtzite AlN", "formula": "AlN", "space_group": "P6_3mc", "defect": "Ti on a site of Al next to an interstitial H", "symbol": "Ti_Al–H_i", "level": "(+1/0)", "method": "Every value is calculated by DFT, and not measured, in our plane-wave PAW DFT code. Each is under its method's name: the screened hybrid HSE06; DD-r²SCAN, which is r²SCAN with a share of 1/ε∞ = 0.236 of unscreened exact exchange; the middle-range hybrid HISS; or plain r²SCAN, whose gap is too narrow. The cell has 160 sites, on r²SCAN's lattice, with one mean-value k-point and smooth cutoffs centred on 480 eV (HSE06 and HISS) and 510 eV (DD-r²SCAN and r²SCAN). Each charge's start came from a search of many sites, shapes and spins in r²SCAN and HSE06, on an earlier build. HSE06 relaxed those starts. To find two states that a downhill path joins, one charge's structure is then given the other charge and relaxed. Each method relaxed both states at those spins, and followed each along the line through the minima, with closed shells kept unpolarised. Lower electronic states were searched for at both minima's structures, and not at the other points. The points take a looser SCF tolerance than the default, which moved a test's energy by under 0.2 meV. Where the carrier leaves its orbital on the defect, the difference of the two curves is extended as a straight line. Levels have Kumagai and Oba's correction (Phys. Rev. B 89, 195205), and count from that method's own band edges. The ions beyond the cell are added, as a second vibration that a point charge displaces, to the relaxation energies, Huang–Rhys factors, light, barriers and cross-sections. Cross-sections follow Alkauskas, Yan and Van de Walle (Phys. Rev. B 90, 075202), on each method's anharmonic curves. All take HSE06's electron–phonon coupling with the bands within 26 meV of the edge, uncorrected for the cell's charge, and a point charge's Sommerfeld factor at HSE06's harmonic mean mass. That analysis is by our own code. There is no spin–orbit coupling, dispersion term, vibrational entropy or narrowing of the gap by vibrations.", "lab_check": {"result": "This kind missed most of the marks that were set before it was compared with measurements. Only its levels passed. The figures are HSE06's, mostly for Si, Ge and GaN, and no gate oxide or silicon nitride was checked.", "levels": "Passed in HSE06 and DD-r²SCAN, and missed in the other two. 55 of 57 were found, and missed by 0.13 eV on average (10% of the gap), and by up to 0.67. DD-r²SCAN's missed by 0.13, HISS's by 0.18 and r²SCAN's by 0.28. Differences within a host missed by 0.14 eV, which is 90% of their mean size, though those over 0.2 eV had the right sign in 93% of pairs. The only three in oxides (Ga₂O₃ and ZnO) were all about 0.4 eV too shallow (34 to 71% of their depth). HSE06's gaps of GaN and AlN are 8% too narrow, and the other hybrids' 5 to 16% too wide. Oxides' gaps may be further off.", "relaxation_energies": "Missed. 20 were too large by 0.17 eV on average (53% of the measured mean), as an offset and not a factor, and the other hybrids' were larger still. In GaN about 0.07 eV of that comes from how the measured ones are defined. Changes within a host were good to 28%, and those over 0.1 eV had the right sign in 96% of pairs. Ten phonon energies were 37% too low, largely as they leave out the ions beyond the cell.", "light": "Missed. All 16 energies were too low, by 0.45 eV on average (17%; DD-r²SCAN's missed by 12% and HISS's by 11%) and by up to 1.3 in ZnO, though changes over 0.2 eV within a host all had the right sign. Ten widths in GaN were within 11% on average, but their order was unreliable.", "cross_sections": "Missed badly. 30 of 44 got a value. The 16 that release under three times their relaxation energy were off by a median factor of 10, and by up to 10⁵. The other 14 were off by a median factor of about 6,000, and by up to 10¹⁰ or more, nearly all too low, as were all 7 at attractive centres.", "barriers": "Missed. The cross-sections' own had a value for only 11, which missed by 0.02 eV on average, or as much as their size. Of the 16 classical barriers on the curves, 8 were under 0.1 eV, and the rest were 0.12 to 2.3 eV. So a high barrier or a small cross-section here doesn't show that the real capture is slow."}, "known_error": "A random sample, of 69 levels of 25 defects, was repeated in HSE06 in a cell about twice as large, at one k-point. In gaps over 2 eV the levels moved by 0.3% of the gap on average, the relaxation energies by 1.5% of their mean and the barriers by 5% of theirs. In narrower gaps those were 1.3%, 7% and 27%, the last mostly in a few cases. Cross-sections typically moved under twofold, but at worst by over 10⁵ (in Ge). By the later, fuller set of those repeats, about one in nine distances between the minima, and one in seven Huang–Rhys factors, moved by 10% or more. Searching 26 crossings in all coordinates changed their barriers by about 20% of their mean, and lowered 5 by over 0.1 eV. In a small cell, VASP's HSE06 repeated 172 sums of the two relaxation energies to 0.3% of their mean in the wider gaps, and to 0.5% in the narrower. In one more it ended in another electronic state, and was 55% higher. A barrier that rests on an extended curve is rough. Searching 61 defects again, with three times the random moves, found a lower state at 7 of their 183 stable charges (4%).", "definitions": "Q is the mass-weighted distance along the straight line from the higher charge's minimum (x = 0) to the lower's (x = 1). A charge's relaxation energy is its energy at the other's structure above its own minimum. Its phonon energy is from the cell's curvature along Q about that minimum, and its Huang–Rhys factor counts the phonons in its relaxation. A barrier on the curves is the least classical energy at which the two states meet, with the carrier at its band's edge. Tunnelling or a crossing off the line can make a real activation energy far lower, and a repulsive centre's field adds to it. Marcus's is (released − λ)²/4λ, for the mean relaxation energy λ, where the two are within twofold. A capture is inverted if it releases more than the final charge's relaxation energy. Light's energies are vertical ones, between the level and that band's edge. They're given where they lie in the gap and both charges keep the carrier on the defect, and don't show that it glows. A width is at half height, for a Gaussian. It takes one vibration along the line for all those in the cell, and so is narrower than they would give wherever soft and stiff ones both take part. A cross-section is for direct capture by many phonons alone, into one final structure, and is the coefficient over √(3kT/m), with the density-of-states mass. It leaves out capture through excited or hydrogen-like states, other vibrations, Auger capture and light, so a real one can be far larger. The carrier is taken to be in its band, though many oxides trap holes by themselves. A host's atom between the sites, with an empty site beside it, has sometimes just swung aside by about 1 Å, with its bonds whole. A small v is a vacancy.", "notes_with_values_in_HSE06_unless_they_name_another_method": ["Some of these results are doubtful; see the notes after them."], "band_gap_eV": {"HSE06": 5.59, "DD-r²SCAN": 6.65, "HISS": 6.62, "r²SCAN": 4.91}, "level_above_valence_band_eV": {"HSE06": 1.28, "DD-r²SCAN": 1.73, "HISS": 1.6, "r²SCAN": 0.8}, "distance_between_the_minima_u½Å": {"HSE06": 1.28, "DD-r²SCAN": 1.32, "HISS": 1.32, "r²SCAN": 1.24}, "longest_move_of_an_atom_Å": {"HSE06": 0.25, "DD-r²SCAN": 0.26, "HISS": 0.27, "r²SCAN": 0.21}, "part_of_each_relaxation_energy_from_ions_beyond_the_cell_eV": 0.2, "states": [{"charge": 1, "net_spin_μB": 1, "structure_in_HSE06": "One Ti lies on a 4-fold site of Al, with 4 N at 1.91 to 1.95 Å and 1 H at 1.94 Å. One H lies between the sites, with 1 Ti at 1.94 Å, 2 Al at 2.02 to 2.03 Å and 6 N at 2.06 to 2.36 Å. Those two atoms are 1.94 Å apart.", "relaxation_energy_eV": {"HSE06": 0.95, "DD-r²SCAN": 1.03, "HISS": 1.11, "r²SCAN": 0.81}, "phonon_energy_meV": {"HSE06": 64, "DD-r²SCAN": 65, "HISS": 68, "r²SCAN": 60}, "Huang_Rhys_factor": {"HSE06": 14.0, "DD-r²SCAN": 15.0, "HISS": 15.0, "r²SCAN": 12.0}}, {"charge": 0, "net_spin_μB": 0, "structure_in_HSE06": "One Ti lies on a 4-fold site of Al, with 1 H at 1.71 Å and 4 N at 1.93 to 2.04 Å. One H lies between the sites, with 1 Ti at 1.71 Å, 2 Al at 1.85 Å and 1 N at 2.21 Å. Those two atoms are 1.71 Å apart.", "relaxation_energy_eV": {"HSE06": 1.24, "DD-r²SCAN": 1.35, "HISS": 1.42, "r²SCAN": 1.11}, "phonon_energy_meV": {"HSE06": 75, "DD-r²SCAN": 77, "HISS": 78, "r²SCAN": 73}, "Huang_Rhys_factor": {"HSE06": 16.0, "DD-r²SCAN": 17.0, "HISS": 17.0, "r²SCAN": 14.0}}], "electron_capture": {"reaction": "Ti_Al–H_i(+1) + e⁻ → Ti_Al–H_i(0)", "centre": "attractive", "energy_released_eV": {"HSE06": 4.32, "DD-r²SCAN": 4.92, "HISS": 5.02, "r²SCAN": 4.11}, "Marcus's_barrier_eV": {"HSE06": 2.36, "DD-r²SCAN": "over 2.5", "HISS": "over 2.5", "r²SCAN": "over 2.5"}, "emitted_light_eV": {"HSE06": 3.07, "DD-r²SCAN": 3.57, "HISS": 3.6, "r²SCAN": 3.0}, "its_width_at_0_K_eV": {"HSE06": 0.76, "DD-r²SCAN": 0.79, "HISS": 0.82, "r²SCAN": 0.72}, "absorbed_light_that_frees_the_carrier_eV": {"HSE06": 5.27, "DD-r²SCAN": 5.96, "HISS": 6.13}, "doubts_on_the_cross_section": "In HSE06 the capture releases over three times its relaxation energy, where one vibration gives far too little, and other routes usually take over. An attractive centre often captures much faster through its hydrogen-like states.", "direct_multiphonon_cross_section_at_300_K_cm²": {"HSE06": "under 1e-24", "DD-r²SCAN": "under 1e-24", "HISS": "under 1e-24", "r²SCAN": "under 1e-24"}, "in_HSE06": {"coupling_eV_per_u½Å": 0.073, "coupling_taken_at": "Ti_Al–H_i(0)", "Sommerfeld_factor_at_300_K": 11.0}}, "hole_capture": {"reaction": "Ti_Al–H_i(0) + h⁺ → Ti_Al–H_i(+1)", "centre": "neutral", "energy_released_eV": {"HSE06": 1.28, "DD-r²SCAN": 1.73, "HISS": 1.6, "r²SCAN": 0.8}, "barrier_on_the_curves_eV": {"HSE06": 0.04, "HISS": 0.09, "r²SCAN": 0.0}, "Marcus's_barrier_eV": {"HSE06": 0.01, "DD-r²SCAN": 0.06, "HISS": 0.02, "r²SCAN": 0.01}, "emitted_light_eV": {"HSE06": 0.32, "DD-r²SCAN": 0.69, "HISS": 0.49}, "absorbed_light_that_frees_the_carrier_eV": {"HSE06": 2.52, "DD-r²SCAN": 3.08, "HISS": 3.02, "r²SCAN": 1.9}, "direct_multiphonon_cross_section_at_300_K_cm²": {"HSE06": 4.3e-16, "DD-r²SCAN": 4.9e-17, "HISS": 2.2e-16, "r²SCAN": 8e-16}, "its_range_among_the_hybrids_in_decades": 0.9, "in_HSE06": {"coupling_eV_per_u½Å": 0.013, "coupling_taken_at": "Ti_Al–H_i(+1)", "Sommerfeld_factor_at_300_K": 1.0, "coefficient_at_300_K_cm³_per_s": 4e-09, "cross_section_cm²": {"150 K": 5.8e-16, "450 K": 3.7e-16}, "its_activation_energy_near_300_K_eV": -0.01}}, "agreement_between_methods": {"the_level_lies": {"in the gap's lower half": "HSE06, DD-r²SCAN, HISS and r²SCAN"}, "the_lower_barrier_on_the_curves_is": {"the hole's": "HSE06, DD-r²SCAN, HISS and r²SCAN"}, "the_electron's_capture_is": {"inverted": "HSE06, DD-r²SCAN, HISS and r²SCAN"}, "the_hole's_capture_is": {"inverted": "HSE06, DD-r²SCAN and HISS", "not inverted": "r²SCAN"}, "range_of_λ_among_the_hybrids_as_percent_of_its_mean": 14}, "atoms_in_HSE06": {"orbital_that_takes_the_carrier": "By Löwdin's projections at x = 0.5 and one k-point, which can make like atoms differ, it has 35% on H1 (mostly s), 10% on Ti1 (mostly d), 7% on N3 (mostly p), 6% on N7 (mostly p) and 6% on N4 (mostly p), and 1% on the half of the atoms that is furthest from the defect.", "bonds_and_near_distances_that_change_most_Å_from_+1_to_0": ["Ti1–H1 1.941 → 1.710", "Al2–H1 2.025 → 1.850", "Al1–H1 2.023 → 1.850", "N3–Ti1 1.935 → 2.039", "N9–Al2 1.875 → 1.933", "Al1–N8 1.875 → 1.933"], "columns": "atom | place at x = 0, in Å from the defect's middle | move to x = 1, in Å | moments at x = 0 and 1, in μB | Bader charges likewise", "nearest_atoms": ["Ti1 | 0.00 0.86 -0.45 | 0.00 -0.10 0.03 | 0.09 0.00 | 2.10 2.10", "H1 | 0.00 -0.86 0.45 | 0.00 0.02 -0.25 | 0.29 0.00 | -0.18 -0.65", "N1 | 1.61 -0.01 -1.04 | 0.05 0.01 -0.04 | 0.05 0.00 | -2.19 -2.21", "N2 | -1.60 -0.01 -1.04 | -0.05 0.01 -0.04 | 0.05 0.00 | -2.19 -2.21", "N3 | 0.00 2.71 -1.00 | 0.00 0.00 0.01 | 0.03 0.00 | -2.23 -2.32", "N4 | 0.00 0.91 1.50 | 0.00 0.02 0.04 | 0.08 0.00 | -2.18 -2.23", "Al1 | -1.55 -1.82 -0.41 | 0.07 0.05 0.03 | 0.04 0.00 | 2.49 2.49", "Al2 | 1.56 -1.82 -0.41 | -0.07 0.05 0.03 | 0.04 0.00 | 2.49 2.49", "N5 | -1.56 -1.80 1.50 | -0.02 -0.01 0.03 | 0.06 0.00 | -2.43 -2.47", "N6 | 1.56 -1.80 1.50 | 0.02 -0.01 0.03 | 0.06 0.00 | -2.44 -2.47", "N7 | 0.00 -2.71 -1.02 | 0.00 -0.05 -0.03 | 0.04 0.00 | -2.45 -2.47", "Al3 | -1.58 -0.01 2.11 | 0.02 -0.01 0.00 | 0.01 0.00 | 2.48 2.48", "Al4 | 1.59 -0.01 2.11 | -0.02 -0.01 0.00 | 0.01 0.00 | 2.48 2.48", "N8 | -3.11 -2.69 -1.00 | 0.03 0.02 0.01 | 0.00 0.00 | -2.48 -2.48", "N9 | 3.11 -2.69 -1.00 | -0.03 0.02 0.01 | 0.00 0.00 | -2.48 -2.48"]}, "curves_in_HSE06": {"columns": "x | Q in u½Å | the cell's energy in eV above its own minimum, of Ti_Al–H_i(+1) | of Ti_Al–H_i(0). Brackets mark a point that the curve leaves out, as one charge's electrons are changing their state there or before it, and a dash one that wasn't obtained.", "points": ["-1.79 | -2.29 | 2.587 | (6.903)", "-1.31 | -1.67 | 1.396 | 5.003", "-0.86 | -1.10 | 0.601 | 3.378", "-0.42 | -0.54 | 0.144 | 2.044", "0.00 | 0.00 | 0.000 | 1.042", "0.25 | 0.32 | 0.050 | 0.595", "0.50 | 0.64 | 0.196 | 0.268", "0.75 | 0.96 | 0.433 | 0.068", "1.00 | 1.28 | 0.755 | 0.000", "1.36 | 1.74 | 1.350 | 0.145", "2.11 | 2.69 | – | 1.401", "2.51 | 3.20 | – | 2.597"]}, "host_crystal": {"primitive_cell_Å": ["3.1071 0.0000 0.0000", "-1.5536 2.6908 0.0000", "0.0000 0.0000 4.9789"], "supercell_matrix": [[-4, 0, 0], [1, -2, 2], [2, 5, 0]], "nearest_image_Å": 12.4, "means_over_directions_in_r²SCAN": {"optical_permittivity": 4.24, "static_permittivity": 8.23, "mean_longitudinal_optical_phonon_meV": 113}, "masses_of_one_band_and_valley_in_HSE06": {"electron": {"density_of_states": 0.3, "harmonic_mean": 0.3}, "hole": {"density_of_states": 1.6, "harmonic_mean": 0.64}}}, "notes_on_the_results": {"notes_with_values_in_HSE06_unless_they_name_another_method": ["This Ti_Al–H_i(+1) lies 0.66 eV above the lowest that was found at that charge, and so is metastable. The level between the two charges' lowest states is at 1.94 eV from the valence band's edge.", "Ti_Al–H_i(+1) is never the lowest charge (a negative U), by at least 0.34 eV: +2 and 0 are equal at 2.28 eV from the valence band's edge."]}, "run_times": ["HSE06 relaxation and search for lower electronic states in our DFT code, 4 runs (161 atoms): 21 to 34 s each on one H100.", "HSE06 in our DFT code: both charges' relaxations, the points of both curves, and the searches for lower electronic states (161 atoms): 148 s on one H100.", "HSE06 relaxation of the perfect supercell, and band edges in the primitive cell, in our DFT code (160 atoms): 16 s on one H200.", "HSE06 electron–phonon couplings with the band edges in our DFT code (161 atoms): 95 s on one H100.", "DD-r²SCAN in our DFT code: both charges' relaxations, the points of both curves, and the searches for lower electronic states (161 atoms): 144 s on one H100.", "DD-r²SCAN relaxation of the perfect supercell, and band edges in the primitive cell, in our DFT code (160 atoms): 17 s on one H200.", "HISS in our DFT code: both charges' relaxations, the points of both curves, and the searches for lower electronic states (161 atoms): 185 s on one H100.", "HISS relaxation of the perfect supercell, and band edges in the primitive cell, in our DFT code (160 atoms): 34 s on one H200.", "r²SCAN in our DFT code: both charges' relaxations, the points of both curves, and the searches for lower electronic states (161 atoms): 395 s on 32 vCPUs (Intel Xeon 6975P-C).", "r²SCAN relaxation of the perfect supercell, and band edges in the primitive cell, in our DFT code (160 atoms): 12 s on one H200."]}